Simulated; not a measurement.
{"fragment": "Ru(cyclo[CCHCHCHCHCH])(chd)", "formula": "RuC12H13", "abbreviations": {"chd": "1,3-cyclohexadiene, C6H8"}, "face": "RuAl(100)", "about": "Part of a network of reactions for the thermal atomic layer deposition of RuAl on itself. The slab was cut from the crystal at rev-vdW-DF2's lattice (a = 2.993 Å), and is 8.8 Å thick, with its lowest 57% of atoms held and Al outermost. In rev-vdW-DF2 it had the lowest surface energy of 8 endings of 5 low-index faces that aren't polar, each in its smallest cell, at chemical potentials midway between those of the film's equilibria with its two neighbouring solids. In rev-vdW-DF2's tests of this slab with Cl, CO and an adatom, a finer k-mesh than the energies' moved an energy of adsorption by up to 0.02 eV (0.9%), a wider cell (where the site was the same) by 0.02 eV (0.9%), and more held layers by 0.02 eV (1.2%), where the percentages are of those energies' mean size.", "method": "Plane-wave PAW DFT. rev-vdW-DF2 made the structures and vibrations, from starts that learned potentials proposed, and r²SCAN+rVV10, optB88-vdW and RPBE are single points on those structures. optB88-vdW is close kin to rev-vdW-DF2, so their agreement shows little, and RPBE has no dispersion, so it binds large fragments too weakly. A star marks what is adsorbed. Each fragment is alone in its cell on a clean face, where a film that grows is crowded and rough. Energies are electronic, with no zero-point energy unless they say so. The slab is Al72Ru54, with its lowest 72 atoms held, in a cell of 1.61 nm² by 27.5 Å, with a dipole correction. Its k-mesh is 2×2 shifted for structures and 3×3 for energies, which are extrapolated from a Gaussian smearing of 0.2 eV. Each energy had a search for lower electronic states. rev-vdW-DF2's also tested for a magnet, and the other methods have spin only where it found one. Free molecules and solids were relaxed in rev-vdW-DF2 too, in cells and meshes of their own, and each method has one cutoff for them and the slab. Atoms count as bonded within 1.22 times the sum of their covalent radii plus 0.1 Å, and hollows of different stacking aren't told apart. Wavenumbers are with the slab held still, so by the reduced mass the stretch of a bond to one of its atoms is too low, by up to about half where that atom is much the lighter.", "search": "The learned potential PET-MAD relaxed 112 starts, which were made by docking it at random sites. It then tried 96 changes to the lowest. Another learned potential relaxed 144 more starts. DFT relaxed 4 of the proposed structures.", "known_errors": ["Against 9 binding energies of H, O and small molecules on Ru, Rh and Ir, derived from measurements, the mean absolute error was 0.33 eV (29% of the mean size) in rev-vdW-DF2, 0.49 (43%) in r²SCAN+rVV10, 0.33 (29%) in optB88-vdW and 0.29 (25%) in RPBE. In rev-vdW-DF2, all of them were too strong. RPBE's error is mostly that of NH₃ and two alkanes, which it binds too weakly or not at all. In rev-vdW-DF2, 7 differences between them of over 0.2 eV (0.61 on average) were 25% off, and 100% had the right sign. So rev-vdW-DF2 missed our pass mark (0.2 eV and 25%, with differences under 50% off and 85% right in sign). Trends between faces are barely tested. No measured case had a halogen, a precursor or a large ligand, or was on Mo or a compound.", "In all 26 whole reactions that were checked against tabulated enthalpies (of metal halides, carbonyls and RuO₄), all four methods put the way from the gaseous precursor to the film too far uphill, by a mean 1.6 to 1.9 eV a molecule (47% to 57% of the mean size). Their spread doesn't show this error, and how it's shared among the steps is unknown.", "A random 75 early fragments were searched again, about three times as hard and from another seed. In rev-vdW-DF2 that found a state over 0.1 eV lower (3% of a mean formation energy) in 6 of them, by at most 0.8 eV. The larger ones among them had had about 50 to 65 starts on PET-MAD, where later ones have 112."], "first_starts_that_became_something_else_on_PET-MAD": {"Ru(cyclo[CCH(CH)CH2CH2CH])(C6H6)*": 1, "Ru(cyclo[CCHCH2CH2CHCH])(cyclo[CCHCHCHCHCH])* + H*": 1, "Ru(cyclo[CCHCCHCHCH])(chd)* + H*": 1, "Ru([CH]1[CH][CH][C]([CH]2[CH][CH][CH][CH2][CH2]2)[CH][CH]1)*": 1}, "formation_energy_eV": {"reaction": "Ru(solid) + 12 CH4(g) → Ru(cyclo[CCHCHCHCHCH])(chd)* + 17.5 H2(g)", "rev-vdW-DF2": 11.27, "r²SCAN+rVV10": 13.03, "optB88-vdW": 11.07, "RPBE": 14.43, "range": "3.36 eV, 27% of their mean size (1.96 eV without RPBE)", "signs": "agree"}, "in_rev-vdW-DF2": {"bonded": "Ru to 4 Al and 1 Ru; C to 1 Al (×2)", "bonds_to_the_slab_Å": {"Ru1–Al(s)": [2.56, 2.56, 2.67, 2.68], "Ru1–Ru(s)": [3.04], "C6–Al(s)": [2.28], "C16–Al(s)": [2.2]}, "own_bonds_Å": {"Ru1–C2": 2.17, "Ru1–C4": 2.15, "C2–C4": 1.42, "Ru1–C6": 2.33, "C4–C6": 1.47, "C6–C8": 1.53, "C8–C11": 1.53, "Ru1–C14": 2.23, "C2–C14": 1.43, "C11–C14": 1.51, "Ru1–C16": 2.15, "C16–C17": 1.43, "C17–C19": 1.4, "C19–C21": 1.4, "C21–C23": 1.4, "C16–C25": 1.43, "C23–C25": 1.4}, "bader_charge_e": -1.98, "bader_charges_e": {"Ru1": -0.58, "C2": -0.1, "C4": -0.11, "C6": -0.43, "C8": 0.05, "C11": 0.06, "C14": -0.1, "C16": -0.45, "C17": -0.09, "C19": -0.05, "C21": -0.04, "C23": -0.06, "C25": -0.08}, "work_function_eV": {"clean": 3.39, "with_it": 3.39}, "d_band_centre_of_the_bonded_atoms_when_clean_eV": -1.23, "largest_move_of_a_slab_atom_Å": 0.18, "wavenumbers_cm-1": "45 50 61 76 84 129 138 140 153 201 219 224 244 267 334 365 390 437 472 514 538 598 604 615 693 714 755 793 803 822 839 867 869 889 923 937 952 962 966 989 1000 1016 1026 1043 1047 1073 1104 1139 1147 1159 1181 1235 1252 1273 1292 1304 1334 1388 1397 1408 1415 1428 1431 1515 1535 2835 2857 2882 2891 2917 3033 3040 3045 3059 3064 3071 3085 3089", "poses_and_their_eV_above_it_on_the_structures_mesh": [["Ru to 4 Al and 1 Ru; C to 1 Al (×2)", 0.0], ["Ru to 4 Al and 1 Ru; C to 1 Al (×4)", 0.25], ["Ru to 4 Al and 1 Ru; C to 1 Al", 0.3]], "structure_Å": "Ru1 0.00 0.00 1.73; C2 0.01 0.26 3.88; H3 -0.37 -0.55 4.50; C4 -0.87 1.20 3.28; H5 -1.94 1.22 3.49; C6 -0.21 2.21 2.44; H7 -0.93 2.99 2.13; C8 1.06 2.80 3.05; H9 1.51 3.55 2.37; H10 0.79 3.35 3.97; C11 2.07 1.69 3.36; H12 2.86 1.65 2.59; H13 2.59 1.90 4.32; C14 1.38 0.34 3.45; H15 2.02 -0.50 3.73; C16 -0.05 -2.08 2.28; C17 1.13 -2.81 2.60; H18 2.10 -2.35 2.39; C19 1.11 -4.09 3.16; H20 2.05 -4.60 3.39; C21 -0.11 -4.72 3.44; H22 -0.14 -5.72 3.86; C23 -1.30 -4.01 3.21; H24 -2.26 -4.46 3.46; C25 -1.26 -2.73 2.65; H26 -2.21 -2.20 2.49; Ru(s) -0.09 0.13 -1.31; Al(s) -0.07 2.16 0.16; Al(s) -2.15 0.12 0.13; Al(s) -0.09 -1.96 0.08; Al(s) 1.99 0.13 0.13"}, "run_times": ["a search for a fragment's poses with the learned potential PET-MAD (152 atoms): 1,880 s on 16 vCPUs (AMD EPYC).", "relaxations with a learned potential, and not DFT (152 atoms): 15 s on one shared H100.", "rev-vdW-DF2 relaxation of a slab, 5 runs (126 to 152 atoms): 84 to 898 s each on 16 vCPUs (AMD EPYC).", "rev-vdW-DF2 single point on a slab, with a search for lower electronic states, 3 runs (126 to 152 atoms): 52 to 523 s each on 16 vCPUs (AMD EPYC).", "r²SCAN+rVV10 single point on a slab, with a search for lower electronic states, 2 runs (126 to 152 atoms): 325 to 330 s each on 16 vCPUs (AMD EPYC).", "optB88-vdW single point on a slab, with a search for lower electronic states, 2 runs (126 to 152 atoms): 91 to 121 s each on 16 vCPUs (AMD EPYC).", "RPBE single point on a slab, with a search for lower electronic states, 2 runs (126 to 152 atoms): 63 to 101 s each on 16 vCPUs (AMD EPYC).", "rev-vdW-DF2 force constants of an adsorbate by finite differences in the DFT code, 5 runs (152 atoms): 978 to 1,730 s each on 16 vCPUs (AMD EPYC, Intel Xeon)."]}